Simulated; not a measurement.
{"formula": "C10H11NO2S", "space_group": "P-1", "property": "refractive index and optical absorption", "method": {"name": "r²SCAN+rVV10 by independent particles, moved to HSE06's gap, without excitons, local fields, phonons or spin–orbit coupling", "program": "dft", "known_error": "In our tests on three crystals of molecules or rare-gas atoms the refractive index was 6 to 9% too high, partly because their relaxed cells are denser than the measured ones."}, "notes": ["Local fields, which are strong in a molecule or a molecular ion, would lower the index most along its bonds, and can halve the birefringence, though they hardly changed a carbonate's.", "The onsets rest on HSE06's gap, which is too narrow in such crystals, and leave out excitons, which lower a real edge and so take back much of that error, or reverse it. In our two tests, that gap lay 0.3 and 0.4 eV above the measured edge of absorption.", "Coordinates of k are in the reciprocal axes of the conventional cell.", "The remaining notes are on the crystal's structure and ground state.", "In a crystal of molecules, the gap in r²SCAN+rVV10 was typically 35 to 45% narrower than by G₀W₀ in our tests."], "values": {"refractive_index_at_long_wavelengths": 1.85, "electronic_permittivity": 3.48, "refractive_index_at_589_nm": 1.94, "refractive_index_at_589_nm_by_polarisation": {"at 29° from b": 1.56, "at 32° from a": 1.89, "at 27° from c": 2.36}, "birefringence_at_long_wavelengths": 0.626, "birefringence_at_589_nm": 0.804, "abbe_number": 11, "onset_of_direct_absorption_at_1_per_μm_eV": 3.54, "onset_above_band_gap_eV": 0.14, "onset_of_direct_absorption_at_10_per_μm_eV": 3.58, "direct_absorption_at_589_nm_per_μm": 0, "efficiency_of_an_ideal_solar_cell_0.5_μm_thick_by_direct_absorption_percent": 1.0}, "structure": {"cell": {"a": 5.477, "b": 7.733, "c": 11.869, "alpha": 98.2, "beta": 102.45, "gamma": 99.01}, "sites": [["C", "2i", 0.005, 0.2467, 0.4905], ["C", "2i", 0.0414, 0.841, 0.6336], ["C", "2i", 0.1088, 0.4295, 0.7234], ["C", "2i", 0.1216, 0.6915, 0.3275], ["C", "2i", 0.1729, 0.7805, 0.4419], ["C", "2i", 0.2351, 0.3649, 0.5426], ["C", "2i", 0.2718, 0.1748, 0.0632], ["C", "2i", 0.2918, 0.9643, 0.6904], ["C", "2i", 0.2896, 0.4568, 0.6567], ["C", "2i", 0.3295, 0.6332, 0.9139], ["H", "2i", -0.0024, 0.4649, 0.8785], ["H", "2i", 0.1532, 0.1467, 0.1235], ["H", "2i", 0.1768, 0.2366, 0.9937], ["H", "2i", 0.2613, 0.7137, 0.2763], ["H", "2i", 0.2999, 0.0122, 0.7822], ["H", "2i", 0.3103, 0.0788, 0.6461], ["H", "2i", 0.3543, 0.8706, 0.479], ["H", "2i", 0.328, 0.0542, 0.0263], ["H", "2i", 0.3727, 0.3837, 0.4901], ["H", "2i", 0.4528, 0.8989, 0.6841], ["H", "2i", 0.469, 0.5485, 0.6927], ["O", "2i", 0.1226, 0.1872, 0.3119], ["O", "2i", 0.4934, 0.2987, 0.1355], ["N", "2i", 0.138, 0.5115, 0.8394], ["S", "2i", 0.3333, 0.6916, 0.0556]], "relaxed_in": "r²SCAN+rVV10", "starting_structure": "a measured one from the Crystallography Open Database"}, "ground_state": {"method": "r²SCAN+rVV10", "program": "dft", "energy_above_hull_meV_per_atom": 191, "magnetic_order": "none"}, "notes_on_the_results": {"notes": ["Every transition is moved up by 0.71 eV, which makes the least direct gap 3.54 eV, as in HSE06. The band gap in HSE06 is 3.40 eV, and without phonons nothing is absorbed between the two.", "The transition across r²SCAN+rVV10's least direct gap, at a point near k = (−0.48, 0.22, 0.61), is allowed: its Kane energy 2|p|²/m is 1.31 eV, as a mean over polarisations.", "Some polarisation reaches 1 per μm at 3.54 eV, and at 3.74 eV all of them do, a spread of 0.20 eV. The first polarisation lies at 34° from c and the last at 10° from a, 88° apart.", "Up to 11 eV, the mean ε₂, smoothed by 0.1 eV, has 6 peaks, of which the lowest in energy and the most prominent are 8.0 at 3.8 eV, 1.9 at 5.0 eV, 3.2 at 6.2 eV and 1.7 at 8.2 eV.", "The mean indices, the absorption, its onsets and the efficiency are from n and k averaged over the three principal polarisations, whose permittivities are the eigenvalues of the complex tensor. The electronic permittivity is the mean of those eigenvalues in the static limit, and so needn't be the mean index squared.", "At photon energies where a polarisation has a negative ε₁ and an ε₂ under 0.05, it reflects light and hardly absorbs it, so its k counts as zero in the absorption, the onsets and the efficiency."]}, "run_times": {"this_property": ["HSE06 single point with band energies (50 atoms, 24 k-points, bands at 6 k-points): 50 s on 32 vCPUs (Intel Xeon).", "r²SCAN+rVV10 single point with independent-particle optics (50 atoms, 40 k-points, 192 bands, k·p interpolation between the k-points): 19 s on 16 vCPUs (AMD EPYC).", "r²SCAN+rVV10 single point with independent-particle optics (50 atoms, 40 k-points, 1 k-point for the optics, 70 empty bands): 32 s on 16 vCPUs (Intel Xeon).", "Together these used 40 vCPU-minutes."]}}